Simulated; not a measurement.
{"formula": "In4As3P", "space_group": "P-43m", "property": "surface energy and band edges", "of": {"face": "(2 1 1)", "terminations": ["half a plane of In2As2, with In2AsP at 1.21 Å beneath it as cut", "half a plane of In2As2, with In2AsP at 1.25 Å beneath it as cut"]}, "method": {"name": "r²SCAN+rVV10 on a slab", "program": "dft"}, "notes": ["The cut leaves half of one plane on each side, and a face that ends in a whole plane can have very different values.", "The cut breaks 6.7 In–As (2.63 Å) and 2.2 In–P (2.57 Å) bonds per nm², for the two new faces together.", "The slab's two sides differ, so its energy and stress are their means, and any pair of numbers is in the order of the terminations.", "The slab is bare and stoichiometric. A learned potential (PET-OMat) chose its cut."], "caution": "Some of these results are doubtful; see the notes after them.", "values": {"mean_surface_energy_J_per_m2": null, "ionisation_energy_eV": null, "electron_affinity_eV": null}, "structure": {"cell": {"a": 6.032}, "sites": [["In", "4e", 0.246, 0.246, 0.246], ["As", "3c", 0, 0.5, 0.5], ["P", "1a", 0, 0, 0]], "relaxed_in": "r²SCAN+rVV10", "starting_structure": "an ordered model of a disordered alloy, made by putting other elements into a structure from the Materials Project or the Crystallography Open Database and relaxing it with the learned potential PET-OMat", "slab": {"atoms": 64, "thickness_A": 19.7, "surface_cell": {"a": 8.53, "b": 10.45, "gamma": 90.0}}}, "ground_state": {"method": "r²SCAN+rVV10", "program": "dft", "energy_above_hull_meV_per_atom": 3, "magnetic_order": "none"}, "notes_on_the_results": {"notes": ["As cut, the slab seems to have an electric field inside, from a polar cut or from charge that passes between its sides, and it wasn't relaxed. Another termination of this face needn't have one. Such a field tilts a slab's levels, and makes its energy depend on its thickness. So its figures are unreliable, and none is given as a value.", "The remaining notes are on the crystal's structure and ground state.", "In r²SCAN+rVV10, a gap as narrow as this crystal's is often half the real one, or less."], "on_the_method": {"known_error": "None applies, since it gives no value."}}, "run_times": {"this_property": ["The learned potential PET-OMat, first guess at the structure, which DFT may not use (8 atoms): 9 s on 4 vCPUs (Intel Xeon).", "The learned potential PET-OMat, screening and relaxations of candidate slabs, 4 runs (at most 128 atoms): from 51 s (1 face) to 3.1 min (9 faces) on 16 vCPUs (AMD EPYC), summing to 5.9 min.", "r²SCAN+rVV10 single point, 14 runs (cell with vacuum): from 22 s (40 atoms, 16 k-points) to 5.0 min (64 atoms, 42 k-points) on 16 vCPUs (AMD EPYC), summing to 19 min.", "r²SCAN+rVV10 single point, 7 runs: from 11 s (8 atoms, 160 k-points) to 3.2 min (8 atoms, 1,134 k-points) on 4 vCPUs (AMD EPYC), summing to 6.5 min.", "r²SCAN+rVV10 relaxation in a fixed cell, 4 runs (cell with vacuum): from 32 s (24 atoms, 12 k-points, 4 steps) to 2.7 min (48 atoms, 8 k-points, 14 steps) on 16 vCPUs (AMD EPYC), summing to 5.7 min.", "r²SCAN+rVV10 single point with band energies, 2 runs (cell with vacuum): 63 s (40 atoms, 20 k-points, bands at 16 k-points) and 2.2 min (64 atoms, 15 k-points, bands at 14 k-points) on 16 vCPUs (AMD EPYC).", "r²SCAN+rVV10 single point with band energies (8 atoms, 5×5×5 k-mesh, bands at 1 k-point): 7 s on 4 vCPUs (AMD EPYC).", "HSE06 single point with band energies (8 atoms, 5×5×5 k-mesh, bands at 2 k-points): 32 s on 16 vCPUs (AMD EPYC).", "HSE06 single point, 2 runs (6 k-points, cell with vacuum): 5.1 min (24 atoms) and 41 min (48 atoms) on 16 vCPUs (AMD EPYC).", "Together these used 22 vCPU-hours.", "These runs were for 6 cuts of its faces together."]}}